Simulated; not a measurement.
{"formula": "NbPt5Cu", "space_group": "P4/mmm", "property": "Bader charges", "method": {"name": "r²SCAN, with Bader's analysis of the density", "program": "our DFT code", "known_error": "In our tests on over 100 crystals, our DFT code's and VASP's mean charges of an element differed by 0.01 e in the median, and by about 0.3 e at most, in perchlorates, where our DFT code's match a calculation with all the electrons."}, "notes": ["A Bader charge is not an oxidation state: in a salt it's usually smaller, and in an alloy it also counts how the atoms share the space.", "Our own script averages the atoms' charges, and gives any maximum of the density on a bond between two like atoms of a non-metal or metalloid to those atoms.", "Electrons between the atoms, as in an electride, count as an atom's unless the density has a maximum there.", "The values leave out spin–orbit coupling."], "values": {"mean_charges_e": {"Nb": 1.78, "Pt": -0.42, "Cu": 0.32}, "mean_basin_volumes_Å3": {"Nb": 11.3, "Pt": 17.7, "Cu": 10.2}}, "structure": {"cell": {"a": 3.97, "c": 6.964}, "sites": [["Nb", "1a", 0, 0, 0], ["Pt", "1c", 0.5, 0.5, 0], ["Pt", "4i", 0, 0.5, 0.2746], ["Cu", "1d", 0.5, 0.5, 0.5]], "relaxed_in": "r²SCAN", "starting_structure": "a calculated one from the Alexandria database"}, "ground_state": {"method": "r²SCAN", "program": "our DFT code", "energy_above_hull_meV_per_atom": 77, "magnetic_order": "none"}, "run_times": {"this_property": ["Our DFT code, r²SCAN single point with Bader charges (7 atoms, 810 k-points): 34 s on 4 vCPUs (Intel Xeon)."]}}